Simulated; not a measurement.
{"formula": "Ba3MgTa2O9", "space_group": "P-3m1", "property": "Seebeck coefficient against doping and temperature", "of": {"carriers": "electrons"}, "method": {"name": "Boltzmann equation at a constant relaxation time, on r²SCAN's bands with spin–orbit coupling", "program": "The DFT code and BoltzTraP2 26.3.1"}, "notes": ["BoltzTraP2 interpolated the bands from 128 k-points that symmetry leaves distinct, and misses further points near the edges by about 3 meV.", "Each mass is that of one parabolic band with as many electrons and the same conductivity or Seebeck coefficient.", "The values without an axis are for grains of all orientations side by side.", "While one sign of carrier conducts, the coefficient depends on how the relaxation time changes with energy, and not on its length. The second set of values has scattering in proportion to the density of states, which in doped crystals missed measurements by more, nearly always falling short, and sometimes had the wrong sign.", "Doping only moves the Fermi level in the static crystal's bands, which is crude at 10²¹ per cm³. Phonon drag and polarons are left out, and whether the crystal can be so doped or so heated isn't calculated.", "The remaining notes are on the crystal's structure and ground state.", "In a wide-gap oxide of Ti, V, Nb, Ta, Mo or W, the gap in r²SCAN is typically 0 to 15% below the measured edge of absorption, by our tests."], "caution": "Some of these results are doubtful; see the notes after them.", "values": {"net_doping_per_cm3": [1e+18, 1e+19, 1e+20, 1e+21], "seebeck_coefficient_microvolt_per_K": {"300 K": [-476, -284, -130, -74], "600 K": [-623, -427, -250, -127], "900 K": [-714, -516, -326, -164]}, "seebeck_coefficient_with_scattering_by_density_of_states_microvolt_per_K": {"300 K": [-404, -213, -57, -22], "600 K": [-510, -314, -134, -44], "900 K": [-588, -390, -202, -74]}, "seebeck_coefficient_by_axis_microvolt_per_K": {"a": {"300 K": [-476, -283, -129, -75], "600 K": [-623, -427, -250, -131], "900 K": [-717, -520, -329, -169]}, "c": {"300 K": [-478, -285, -132, -70], "600 K": [-623, -427, -248, -116], "900 K": [-704, -506, -315, -146]}}, "conductivity_over_relaxation_time_1e18_per_ohm_m_s": {"300 K": [0.031, 0.3, 2.7, 22], "600 K": [0.026, 0.25, 2.4, 21], "900 K": [0.022, 0.22, 2.2, 20]}, "conductivity_over_relaxation_time_by_axis_1e18_per_ohm_m_s": {"a": {"300 K": [0.034, 0.34, 3.0, 24], "600 K": [0.029, 0.28, 2.7, 24], "900 K": [0.025, 0.25, 2.5, 23]}, "c": {"300 K": [0.023, 0.23, 2.1, 18], "600 K": [0.02, 0.2, 1.9, 16], "900 K": [0.017, 0.17, 1.6, 14]}}, "fermi_level_above_the_conduction_band_bottom_eV": {"300 K": [-0.08, -0.01, 0.08, 0.24], "600 K": [-0.22, -0.1, 0.03, 0.22], "900 K": [-0.41, -0.23, -0.04, 0.18]}, "conductivity_mass_in_electron_masses": {"300 K": [0.92, 0.94, 1.1, 1.3], "600 K": [1.1, 1.1, 1.2, 1.3], "900 K": [1.3, 1.3, 1.3, 1.4]}, "seebeck_mass_in_electron_masses": {"300 K": [0.88, 0.89, 1.1, 2.5], "600 K": [1.4, 1.4, 1.6, 2.4], "900 K": [1.8, 1.8, 1.9, 2.3]}, "highest_power_factor_over_relaxation_time_1e10_W_per_m_K2_s": {"300 K": 12, "600 K": 34, "900 K": 53}, "doping_at_that_power_factor_per_cm3": {"300 K": 1e+21, "600 K": 1e+21, "900 K": 1e+21}, "seebeck_coefficient_at_that_power_factor_microvolt_per_K": {"300 K": -74, "600 K": -127, "900 K": -164}, "with_a_coefficient_of_at_least_100_microvolt_per_K": {"highest_power_factor_over_relaxation_time_1e10_W_per_m_K2_s": {"300 K": 6.5}, "doping_at_that_power_factor_per_cm3": {"300 K": 3e+20}, "seebeck_coefficient_at_that_power_factor_microvolt_per_K": {"300 K": -100}}, "gap_of_these_bands_eV": 3.8}, "structure": {"cell": {"a": 5.781, "c": 7.103}, "sites": [["Ba", "1a", 0, 0, 0], ["Ba", "2d", "1/3", "2/3", 0.3363], ["Mg", "1b", 0, 0, 0.5], ["Ta", "2d", "1/3", "2/3", 0.823], ["O", "3e", 0.5, 0, 0], ["O", "6i", 0.1719, 0.8281, 0.6752]], "relaxed_in": "r²SCAN", "starting_structure": "a measured one from the Crystallography Open Database"}, "ground_state": {"method": "r²SCAN", "program": "dft", "energy_above_hull_meV_per_atom": 0, "magnetic_order": "none"}, "notes_on_the_results": {"notes": ["The bands have a gap of 3.80 eV, against a gap of 3.89 eV without spin–orbit coupling.", "Within 0.3 eV of their bottom, the conduction bands have minima at Γ (one valley) and at Γ (one valley, 0.14 eV higher).", "The highest power factor is sought among the dopings of 10¹⁷ to 10²¹ per cm³ that give the coefficient the carriers' own sign, and leave the Fermi level within 0.5 eV of the gap. At 300, 600 and 900 K it is still rising at one of those limits. At 300 K its coefficient is under 100 μV/K in size, so the carriers' own conduction of heat would leave a poor thermoelectric."], "on_the_method": {"known_error": "In our only tests with gaps over 1 eV in r²SCAN, on three oxides and TiCoSb, whose gaps reach 2.2 eV, it fell short of all 14 measured coefficients, typically by a third."}}, "run_times": {"this_property": ["r²SCAN+SOC single point with band energies, 2 runs (15 atoms, 4×4×4 k-mesh): 15 s (bands at 31 k-points) and 38 s (bands at 133 k-points) on 16 vCPUs (AMD EPYC).", "BoltzTraP2, band interpolation and Boltzmann transport (15 atoms, 15 bands, 128 irreducible k-points): 8 s on 4 vCPUs (AMD EPYC).", "BoltzTraP2, band interpolation and search for valleys (15 atoms, 15 bands, 128 irreducible k-points): 3 s on 4 vCPUs (AMD EPYC).", "Together these used 15 vCPU-minutes."]}}